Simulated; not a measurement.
{"formula": "Hf3Ni4Ge4", "space_group": "Immm", "property": "vacancy", "of": {"defect": "Ni vacancy", "charge": 0}, "method": {"name": "r²SCAN supercell, relaxed in a fixed cell", "program": "dft", "known_error": "In 25 pure metals the vacancy's energy was 0.3 eV from the measured one on average and up to 1.1 eV off; no alloy or metallic compound was checked, and of magnetic compounds only two oxides, whose O vacancies were 0.3 and 0.9 eV too high."}, "notes": ["It is in a supercell of 55 atoms that repeats every 9.3 Å.", "In the compound the chemical potential of Ni is at most its element's, and wherever it is lower, the vacancy costs less by as much.", "The values leave out spin–orbit coupling."], "values": {"formation_energy_with_its_atom_put_in_its_element_eV": 1.27, "the_same_with_no_atom_moved_eV": 1.47, "element_as": "ferromagnetic fcc Ni (space group Fm-3m)", "change_of_net_moment_muB": 0.0}, "structure": {"cell": {"a": 3.89, "b": 6.471, "c": 12.825}, "sites": [["Hf", "2a", 0, 0, 0], ["Hf", "4j", 0.5, 0, 0.3718], ["Ni", "8l", 0, 0.3001, 0.3228], ["Ge", "4h", 0, 0.2001, 0.5], ["Ge", "4i", 0, 0, 0.2132]], "relaxed_in": "r²SCAN", "starting_structure": "a calculated one from the Materials Project"}, "ground_state": {"method": "r²SCAN", "program": "dft", "energy_above_hull_meV_per_atom": 17, "magnetic_order": "none"}, "notes_on_the_results": {"notes": ["Relaxing moves the nearest atoms: 4 Ge by 0.11 Å inwards on average; 3 Ni by 0.03 Å outwards on average; 3 Hf by 0.04 Å inwards.", "A learned potential (PET-OMat) gave DFT its first guess, and found no other low minimum by pushing the atoms around this vacancy."]}, "run_times": {"this_property": ["The learned potential PET-OMat, relaxations of a supercell with a vacancy (54 atoms, 1 defect position): 35 s on 16 vCPUs (AMD EPYC).", "r²SCAN relaxation in a fixed cell, 2 runs (18 k-points, 4 steps): 2.1 min (55 atoms) and 2.3 min (54 atoms) on 16 vCPUs (Intel Xeon).", "r²SCAN single point, 5 runs: from 68 s (54 atoms, 18 k-points) to 9.7 min (54 atoms, 192 k-points) on 16 vCPUs (Intel Xeon), summing to 18 min.", "r²SCAN single point (11 atoms, 90 k-points): 22 s on 4 vCPUs (Intel Xeon).", "Together these used 6.1 vCPU-hours.", "Its runs, timed or not, include those on the perfect crystal, but not any shared ones behind its element's energy."]}}